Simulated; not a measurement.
{"formula": "CdZnTe2", "space_group": "P-4m2", "property": "Seebeck coefficient against doping and temperature", "of": {"carriers": "holes"}, "method": {"name": "Boltzmann equation at a constant relaxation time, on HSE06's bands with spin–orbit coupling, as our own script fitted them to its levels and r²SCAN's", "program": "The DFT code and BoltzTraP2 26.3.1"}, "notes": ["BoltzTraP2 interpolated the bands from 136 k-points that symmetry leaves distinct, and misses further points near the edges by about 1 meV.", "Each mass is that of one parabolic band with as many holes and the same conductivity or Seebeck coefficient.", "The values without an axis are for grains of all orientations side by side.", "While one sign of carrier conducts, the coefficient depends on how the relaxation time changes with energy, and not on its length. The second set of values has scattering in proportion to the density of states, which in doped crystals missed measurements by more, nearly always falling short, and sometimes had the wrong sign.", "The highest power factor is sought among the dopings of 10¹⁷ to 10²¹ per cm³ that give the coefficient the carriers' own sign, and leave the Fermi level within 0.5 eV of the gap.", "Doping only moves the Fermi level in the static crystal's bands, which is crude at 10²¹ per cm³. Phonon drag and polarons are left out, and whether the crystal can be so doped or so heated isn't calculated.", "The remaining notes are on the crystal's structure and ground state.", "The gap in r²SCAN+rVV10 is typically 20 to 30% too narrow, by our tests.", "With spin–orbit coupling a gap in r²SCAN+rVV10 is usually too narrow, so it needn't be nearer the real one than the gap without."], "caution": "Some of these results are doubtful; see the notes after them.", "values": {"net_doping_per_cm3": [1e+18, 1e+19, 1e+20, 1e+21], "seebeck_coefficient_microvolt_per_K": {"300 K": [404, 231, 106, 28], "600 K": [544, 350, 177, 58], "900 K": [612, 415, 228, 88]}, "seebeck_coefficient_with_scattering_by_density_of_states_microvolt_per_K": {"300 K": [281, 117, 60, 6], "600 K": [429, 242, 108, 17], "900 K": [512, 318, 151, 32]}, "seebeck_coefficient_by_axis_microvolt_per_K": {"a": {"300 K": [392, 222, 105, 28], "600 K": [539, 346, 176, 58], "900 K": [609, 413, 227, 87]}, "c": {"300 K": [435, 254, 108, 28], "600 K": [555, 360, 179, 59], "900 K": [616, 419, 230, 88]}}, "conductivity_over_relaxation_time_1e18_per_ohm_m_s": {"300 K": [0.06, 0.55, 4.9, 40], "600 K": [0.051, 0.5, 4.8, 40], "900 K": [0.047, 0.47, 4.6, 39]}, "conductivity_over_relaxation_time_by_axis_1e18_per_ohm_m_s": {"a": {"300 K": [0.066, 0.58, 4.9, 40], "600 K": [0.052, 0.51, 4.8, 39], "900 K": [0.048, 0.48, 4.6, 39]}, "c": {"300 K": [0.048, 0.48, 4.9, 40], "600 K": [0.048, 0.48, 4.8, 40], "900 K": [0.046, 0.46, 4.6, 39]}}, "undoped_seebeck_coefficient_microvolt_per_K": {"900 K": -547}, "undoped_seebeck_coefficient_with_scattering_by_density_of_states_microvolt_per_K": {"900 K": -852}, "undoped_seebeck_coefficient_by_axis_microvolt_per_K": {"a": {"900 K": -552}, "c": {"900 K": -538}}, "undoped_conductivity_over_relaxation_time_1e18_per_ohm_m_s": {"900 K": 0.00027}, "undoped_conductivity_over_relaxation_time_by_axis_1e18_per_ohm_m_s": {"a": {"900 K": 0.00028}, "c": {"900 K": 0.00026}}, "undoped_carriers_of_each_sign_per_cm3": {"900 K": 1100000000000000.0}, "fermi_level_below_the_valence_band_top_eV": {"300 K": [-0.05, 0.02, 0.13, 0.42], "600 K": [-0.17, -0.05, 0.1, 0.41], "900 K": [-0.32, -0.14, 0.06, 0.39]}, "conductivity_mass_in_electron_masses": {"300 K": [0.47, 0.51, 0.57, 0.7], "600 K": [0.56, 0.56, 0.59, 0.71], "900 K": [0.6, 0.6, 0.61, 0.73]}, "seebeck_mass_in_electron_masses": {"300 K": [0.5, 0.58, 0.83, 0.93], "600 K": [0.74, 0.76, 0.84, 0.98], "900 K": [0.83, 0.84, 0.87, 1.0]}, "highest_power_factor_over_relaxation_time_1e10_W_per_m_K2_s": {"300 K": 5.5, "600 K": 16, "900 K": 30}, "doping_at_that_power_factor_per_cm3": {"300 K": 1e+20, "600 K": 2e+20, "900 K": 4e+20}, "seebeck_coefficient_at_that_power_factor_microvolt_per_K": {"300 K": 100, "600 K": 125, "900 K": 126}, "gap_of_these_bands_eV": 1.52}, "structure": {"cell": {"a": 4.436, "c": 6.346}, "sites": [["Cd", "1a", 0, 0, 0], ["Zn", "1c", 0.5, 0.5, 0.5], ["Te", "2g", 0, 0.5, 0.2705]], "relaxed_in": "r²SCAN+rVV10", "starting_structure": "an ordered model of a disordered alloy, made by putting other elements into a structure from the Materials Project or the Crystallography Open Database and relaxing it with the learned potential PET-OMat"}, "ground_state": {"method": "r²SCAN+rVV10", "program": "dft", "energy_above_hull_meV_per_atom": 12, "magnetic_order": "none"}, "notes_on_the_results": {"notes": ["The bands are r²SCAN's, corrected by a fit to HSE06's own levels at 43 k-points. Near the edges the fit misses a point that is left out of it by about 1 meV, on average.", "The bands have a gap of 1.52 eV, against a gap of 1.15 eV in r²SCAN with spin–orbit coupling.", "Within 0.3 eV of their top, the valence bands have maxima at Γ (one valley) and at Γ (one valley, 0.08 eV lower).", "The undoped values hang on the gap, and the coefficient above all on the assumption that electrons and holes have the same relaxation time. At 900 K they hold only for a perfect crystal, since a real one's defects can outnumber so few carriers. At 900 K the coefficient can be tens of μV/K off, since the sums count no state over 18 kT from the Fermi level. At 300 and 600 K the gap is too wide for the sums to give them.", "The remaining notes are on the crystal's structure and ground state.", "Another structure of this formula, one from the Materials Project in space group I-42d, lies 8 meV per atom below the crystal."], "on_the_method": {"known_error": "In our only tests with gaps over 1 eV in r²SCAN, on three oxides and TiCoSb, whose gaps reach 2.2 eV, it fell short of all 14 measured coefficients, typically by a third."}}, "run_times": {"this_property": ["r²SCAN single point, 2 runs (4 atoms): 5 s (72 k-points) and 7 s (294 k-points) on 4 vCPUs (AMD EPYC).", "r²SCAN single point with band energies, 2 runs (4 atoms, 72 k-points): 4 s (bands at 13 k-points) and 10 s (bands at 66 k-points) on 4 vCPUs (AMD EPYC).", "r²SCAN+SOC single point with band energies, 6 runs (4 atoms, 72 k-points): from 13 s (bands at 10 k-points) to 23 s (bands at 60 k-points) on 4 vCPUs (Intel Xeon), summing to 1.8 min.", "Gaussian-process model of a hybrid's correction to the bands, 3 runs: 1 s each on 4 vCPUs (AMD EPYC), summing to 3 s.", "HSE06+SOC single point with band energies, 2 runs (4 atoms, 75 k-points, light settings): 56 s (bands at 18 k-points) and 87 s (bands at 13 k-points) on 16 vCPUs (AMD EPYC).", "BoltzTraP2, band interpolation and Boltzmann transport (4 atoms, 10 bands, 136 irreducible k-points): 11 s on 4 vCPUs (AMD EPYC).", "BoltzTraP2, band interpolation and search for valleys (4 atoms, 10 bands, 136 irreducible k-points): 10 s on 4 vCPUs (AMD EPYC).", "Together these used 49 vCPU-minutes."]}}